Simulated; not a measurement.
{"formula": "Cu2GaAlTe4", "space_group": "I-4", "property": "refractive index and optical absorption", "method": {"name": "r²SCAN+rVV10 by independent particles, moved to HSE06's gap, without excitons, local fields, phonons or spin–orbit coupling", "program": "dft", "known_error": "In our tests on 54 crystals with direct gaps over 1.2 eV, it missed the refractive index measured below the gap by 3% on average, while Abbe numbers were about a quarter too high, and absorption near the edge was often only half the measured."}, "notes": ["The onsets share the error of HSE06's gap. In our tests on 80 compounds of Cu or Ag, HSE06 missed the measured gap by 0.35 eV on average, and was usually too narrow.", "The remaining notes are on the crystal's structure and ground state.", "r²SCAN+rVV10 puts Cu's and Ag's filled d levels too high, so such a compound's gap is typically 0.6 to 1.1 eV too narrow, and can close.", "With spin–orbit coupling a gap in r²SCAN+rVV10 is usually too narrow, so it needn't be nearer the real one than the gap without."], "caution": "Some of these results are doubtful; see the notes after them.", "values": {"refractive_index_at_long_wavelengths": 3.0, "electronic_permittivity": 9.03, "refractive_index_at_589_nm": 3.64, "refractive_index_at_589_nm_by_polarisation": {"across c": 3.62, "along c": 3.66}, "birefringence_at_long_wavelengths": 0.011, "birefringence_at_589_nm": 0.039, "abbe_number": null, "onset_of_direct_absorption_at_1_per_μm_eV": 1.78, "onset_above_band_gap_eV": 0.19, "onset_of_direct_absorption_at_10_per_μm_eV": 2.33, "direct_absorption_at_589_nm_per_μm": 4.1, "efficiency_of_an_ideal_solar_cell_0.5_μm_thick_by_direct_absorption_percent": 23.8}, "structure": {"cell": {"a": 6.009, "c": 11.951}, "sites": [["Cu", "2a", 0, 0, 0], ["Cu", "2c", 0, 0.5, 0.25], ["Ga", "2b", 0, 0, 0.5], ["Al", "2d", 0, 0.5, 0.75], ["Te", "8g", 0.2395, 0.2497, 0.1253]], "relaxed_in": "r²SCAN+rVV10", "starting_structure": "a calculated one from the Open Quantum Materials Database"}, "ground_state": {"method": "r²SCAN+rVV10", "program": "dft", "energy_above_hull_meV_per_atom": 1, "magnetic_order": "none"}, "notes_on_the_results": {"notes": ["Every transition is moved up by 0.61 eV, which makes the least direct gap 1.71 eV, as in HSE06. The band gap in HSE06 is 1.59 eV, and without phonons nothing is absorbed between the two.", "The transition across r²SCAN+rVV10's least direct gap, at Γ, is allowed: its Kane energy 2|p|²/m is 2.5 eV, as a mean over polarisations (0.00 across c and 7.5 along c). Another strong transition lies only 0.05 eV higher, and isn't counted.", "The polarisations' onsets lie close together: their spread, from where one reaches 1 per μm to where all do, is 0.05 eV.", "Up to 9 eV, the mean ε₂, smoothed, has peaks of 8.4 at 2.7 eV, 12 at 4.4 eV, 13 at 5.2 eV and 11 at 6.2 eV.", "Light of 589 nm lies above the direct gap, so the index there is the real part of a complex one, which we haven't tested and which can change fast with the wavelength. The mean index rises by 0.4419 from 656 to 486 nm, for an Abbe number of 6.0, which doesn't count, since the crystal absorbs at or near those wavelengths.", "Sunlight (AM1.5G) offers 25.9 mA/cm² above the band gap of 1.59 eV, of which a film 500 nm thick on a mirror, with no reflection at its front, absorbs 20.1. With only the radiative loss of a perfect absorber with that gap, a film's efficiency would be 23.8%.", "Spin–orbit coupling, which is left out, narrows the least direct gap by 0.23 eV, and may move the onsets by as much. The absorption at 589 nm could then be much stronger."]}, "run_times": {"this_property": ["HSE06 single point with band energies (8 atoms, 75 k-points, bands at 4 k-points): 74 s on 16 vCPUs (AMD EPYC).", "r²SCAN+rVV10 single point with independent-particle optics, 2 runs (8 atoms, 75 k-points): 54 s (1 k-point for the optics, 13 empty bands) and 3.5 min (40 empty bands) on 4 vCPUs (AMD EPYC).", "Together these used 37 vCPU-minutes."]}}